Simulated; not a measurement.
{"formula": "ScWB4", "space_group": "P6/mmm", "property": "plasma frequency and Fermi velocity", "method": {"name": "r²SCAN", "program": "The DFT code and BoltzTraP2 26.3.1", "known_error": "In our tests on 28 metals, its plasma frequencies missed the measured ones by 13% in the median and were mostly too high, most of all in the magnets Fe and FeSn, at 1.7 and 2.6 times the measured."}, "notes": ["BoltzTraP2 interpolated the bands from 288 irreducible k-points. The sums over the Fermi surface are at 300 K, without spin–orbit coupling. The plasma frequency is Drude's, unscreened. All electrons are taken to have one mean free path λ, which isn't calculated. Correlations that make electrons heavier are left out."], "caution": "The crystal's structure or ground state is in some doubt; see the notes after the results.", "structure": {"cell": {"a": 3.064, "c": 6.77}, "sites": [["Sc", "1a", 0, 0, 0], ["W", "1b", 0, 0, 0.5], ["B", "4h", "1/3", "2/3", 0.2588]], "relaxed_in": "r²SCAN", "starting_structure": "a calculated one from the Open Quantum Materials Database"}, "values": {"plasma_frequency_eV": 6.04, "rms_fermi_velocity_1e5_m_per_s": 6.95, "resistivity_times_mean_free_path_1e-16_ohm_m2": 9.95, "lowest_plasma_frequency_eV": 5.36, "highest_plasma_frequency_eV": 6.35, "resistivity_times_mean_free_path_along_best_axis_1e-16_ohm_m2": 9.17, "resistivity_times_mean_free_path_along_worst_axis_1e-16_ohm_m2": 12.0}, "ground_state": {"method": "r²SCAN", "program": "dft", "energy_above_hull_meV_per_atom": 98, "magnetic_order": "none"}, "notes_on_the_results": {"notes": ["The plasma frequency is 6.35 eV in the ab plane and 5.36 along c, with a root mean square of 6.04. On their own k-mesh, these sums have 0.26 states per eV and atom at the Fermi level.", "The resistivity times λ is 9.17 × 10⁻¹⁶ Ω m² in the ab plane and 12.0 along c, with a harmonic mean of 9.95.", "The remaining notes are on the crystal's structure and ground state.", "Another structure of this formula, one from OQMD in space group Immm, lies 40 meV per atom below the crystal."]}, "run_times": {"this_property": ["r²SCAN single point with band energies, 3 runs (6 atoms, 1,014 k-points): from 7 s (bands at 108 k-points) to 8 s (bands at 320 k-points) on 4 vCPUs (AMD EPYC), summing to 23 s.", "BoltzTraP2, band interpolation and Boltzmann transport, 2 runs (6 atoms): 9 s (3 bands, 108 irreducible k-points) and 10 s (4 bands, 288 irreducible k-points) on 4 vCPUs (Intel Xeon).", "Together these used 2.8 vCPU-minutes."]}}